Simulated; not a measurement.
{"material": "Zn on O-terminated diamond(110)", "family": "contacts to diamond", "design": {"semiconductor": "diamond", "face": "(110)", "contact": "Zn", "termination": "O"}, "name": "Zn on O-terminated diamond(110)", "semiconductor": "diamond", "semiconductor_face": "(110)", "contact": "Zn", "contact_structure": "hcp", "contact_space_group": "P6_3/mmc", "spin": "none, so any magnetic order is left out", "terminating_element": "O", "segregated_element": null, "method": "Periodic cells of alternating semiconductor and contact, each with two interfaces and its own orientation of the contact, which takes the strain. The learned potential PET-MAD chose each cell's endings and arrangement. Our DFT code then relaxed all but the semiconductor's middle in r²SCAN (PAW, 480 eV). A barrier joins r²SCAN's Fermi level to the bulk's HSE06 band edges through the electrostatic potential in that middle, with spin–orbit coupling in the valence edge. It and the interface energy are means of the cell's two interfaces. The interface energy is against the bulk semiconductor and the strained contact, whose strain energy is the learned potential's, at the chemical potentials given, which are in the middle of any range that is left free, and against the pure element for any added atoms. That with no reservoir has each cell at the potentials that favour it least, of those that the two crystals allow. A relaxation has settled once its forces are under 0.12 eV/Å and the next step promises under 0.03 eV, or once they are under 0.35 eV/Å and two steps have gained under 0.03 eV.", "check_against_measurements": {"summary": "This method failed its comparison with measurements on such contacts. Against published hole barriers of 38 contacts on bare or terminated diamond, it was 0.62 eV off (root mean square), and 0.31 eV too high on average. The difference between two contacts or terminations was 0.66 eV off, which ties with the 0.67 eV of predicting none. Compounds and interface energies are unchecked. That comparison came before terminated faces were made to keep their order, and a rerun of most of those cases was no better. The calculated gap is 5.30 eV, against a measured 5.47 (as quoted by Baumann and Nemanich, Journal of Applied Physics 83, 2072, 1998). So these values are this method's, and aren't known to be a real contact's.", "properties": {}}, "notes": ["every interface is clean and at 0 K; the search lets the outer 3 to 4 Å of each crystal mix, which for a reactive metal can take up most or all of the contact, as that may be only 11 Å thick", "the search is short and can miss the lowest arrangement, and the barriers have no image lowering or band bending", "the k-mesh is shifted to leave out the zone's centre, so states at a band's very edge aren't sampled; a negative barrier means that the Fermi level lies in the band, and its size is rough", "VASP supplied the band edges' small steps from the k-mesh to the true extrema, and the spin–orbit shift", "each face has one terminating atom for each of its outer atoms, and the search favoured arrangements that keep that layer on it under the contact"], "caution": "Some of these results are doubtful; see the notes after them.", "electron_barrier_eV": 3.69, "hole_barrier_eV": 1.6, "hse06_band_gap_eV": 5.3, "interface_energy_J_per_m2": 0.57, "interface_energy_with_no_reservoir_J_per_m2": 0.57, "values_are": "means over the cells", "cells_without_a_result": 0, "barrier_standard_error_eV": 0.37, "barrier_standard_error_is": "from the 0.52 eV by which such a contact's cells usually scatter", "chemical_potentials_against_the_elements_eV": {"C": 0.0, "Zn": 0.0}, "cells": [{"contact_face": "(0001)", "contact_strains_percent": [-4.2, -6.1], "area_angstrom2": 53.8, "formula": "C168O24Zn50", "electron_barrier_eV": 3.56, "hole_barrier_eV": 1.74, "interface_energy_J_per_m2": 0.43, "rough_electron_barriers_at_the_semiconductors_upper_and_lower_faces_from_the_field_in_its_middle_eV": [3.48, 3.65], "k_mesh": [6, 2, 1], "largest_force_eV_per_angstrom": 0.262, "relaxation_settled": true, "thickest_mixed_layer_angstrom": 0.0, "contact_atoms": 50, "contact_atoms_over_3.6_angstrom_from_the_semiconductors": 40, "structure_from_the_learned_potential": {"lattice_angstrom": [[2.518, 3.561, 0.0], [-10.071, 7.121, 0.0], [-3.74, 1.707, 34.296]], "species": ["Zn", "Zn", "Zn", "Zn", "Zn", "Zn", "Zn", "Zn", "Zn", "Zn", "Zn", "Zn", "Zn", "Zn", "Zn", "O", "O", "O", "O", "O", "O", "O", "O", "O", "O", "O", "O", "C", "C", "C", "C", "C", "C", "C", "C", "C", "C", "C", "C", "C", "C", "C", "C", "C", "C", "C", "C", "C", "C", "C", "C", "C", "C", "C", "C", "C", "C", "C", "C", "C", "C", "C", "C", "C", "C", "C", "C", "C", "C", "C", "C", "C", "C", "C", "C", "C", "C", "C", "C", "C", "C", "C", "C", "C", "C", "C", "C", "C", "C", "C", "C", "C", "C", "C", "C", "C", "C", "C", "C", "C", "C", "C", "C", "C", "C", "C", "C", "C", "C", "C", "C", "C", "C", "C", "C", "C", "C", "C", "C", "C", "C", "C", "C", "C", "C", "C", "C", "C", "C", "C", "C", "C", "C", "C", "C", "C", "C", "C", "C", "C", "C", "C", "C", "C", "C", "C", "C", "C", "C", "C", "C", "C", "C", "C", "C", "C", "C", "C", "C", "C", "C", "C", "C", "C", "C", "C", "C", "C", "C", "C", "C", "C", "C", "C", "C", "C", "C", "C", "C", "C", "C", "C", "C", "C", "C", "C", "C", "C", "C", "C", "C", "C", "C", "C", "C", "O", "O", "O", "O", "O", "O", "O", "O", "O", "O", "O", "O", "Zn", "Zn", "Zn", "Zn", "Zn", "Zn", "Zn", "Zn", "Zn", "Zn", "Zn", "Zn", "Zn", "Zn", "Zn", "Zn", "Zn", "Zn", "Zn", "Zn", "Zn", "Zn", "Zn", "Zn", "Zn", "Zn", "Zn", "Zn", "Zn", "Zn", "Zn", "Zn", "Zn", "Zn", "Zn"], "cartesian_positions_angstrom": [[-9.535, 7.938, -12.313], [-3.219, 6.262, -11.927], [-5.464, 5.172, -11.891], [-7.518, 6.497, -12.2], [-1.19, 4.798, -11.674], [-3.427, 3.707, -12.179], [-7.235, 9.035, -11.576], [0.854, 3.328, -11.64], [-1.439, 2.283, -11.415], [-5.222, 7.636, -11.2], [-2.569, 5.125, -9.632], [0.388, 1.474, -9.694], [-5.964, 5.32, -9.501], [-0.012, 4.501, -9.392], [-7.033, 8.014, -9.332], [-4.085, 5.602, -8.58], [-7.338, 6.337, -8.449], [-0.053, 2.862, -8.403], [-4.66, 3.156, -8.293], [-3.298, 3.461, -8.134], [-8.599, 8.182, -8.105], [-1.51, 4.548, -8.015], [-6.002, 4.571, -7.778], [1.9, 3.908, -7.736], [-5.558, 7.54, -7.672], [-6.8, 9.378, -7.662], [-1.976, 1.925, -7.667], [-3.91, 5.758, -7.256], [-2.871, 2.708, -7.033], [0.028, 2.527, -7.042], [-7.361, 6.141, -7.007], [-8.796, 8.884, -6.952], [-2.582, 6.264, -6.963], [-7.771, 9.962, -6.943], [-5.89, 8.67, -6.92], [-1.473, 5.284, -6.882], [-0.969, 1.443, -6.946], [-6.15, 5.392, -6.781], [-5.094, 6.478, -6.788], [-0.027, 3.522, -5.749], [-7.51, 7.135, -5.736], [-2.578, 3.555, -5.733], [-1.306, 4.415, -5.686], [-8.78, 7.999, -5.688], [-3.809, 4.479, -5.706], [-5.035, 3.603, -5.68], [-7.525, 10.651, -5.609], [1.263, 4.398, -5.623], [-6.254, 8.033, -5.592], [-6.246, 4.502, -5.557], [-4.988, 7.185, -5.529], [-2.549, 2.659, -4.442], [-0.012, 2.653, -4.439], [-1.274, 5.314, -4.41], [-3.773, 5.349, -4.423], [-2.512, 6.227, -4.414], [-8.804, 8.888, -4.407], [-1.279, 1.771, -4.417], [-7.534, 6.243, -4.416], [-7.537, 9.779, -4.384], [-6.285, 8.916, -4.383], [-5.018, 6.249, -4.353], [-6.266, 5.358, -4.357], [-7.553, 7.121, -3.147], [-6.294, 8.011, -3.147], [-2.518, 7.121, -3.147], [-3.777, 4.451, -3.147], [-5.036, 7.121, -3.147], [-3.777, 8.011, -3.147], [-2.518, 3.561, -3.147], [-1.259, 4.451, -3.147], [-7.553, 10.682, -3.147], [-8.812, 8.011, -3.147], [0.0, 3.561, -3.147], [-1.259, 0.89, -3.147], [-6.294, 8.902, -1.888], [-7.553, 6.231, -1.888], [-3.777, 5.341, -1.888], [-2.518, 6.231, -1.888], [-6.294, 5.341, -1.888], [-5.036, 6.231, -1.888], [-1.259, 5.341, -1.888], [-2.518, 2.67, -1.888], [-8.812, 8.902, -1.888], [-7.553, 9.792, -1.888], [-1.259, 1.78, -1.888], [0.0, 2.67, -1.888], [-7.553, 7.121, -0.629], [-6.294, 8.011, -0.629], [-2.518, 7.121, -0.629], [-3.777, 4.451, -0.629], [-5.036, 7.121, -0.629], [-3.777, 8.011, -0.629], [-2.518, 3.561, -0.629], [-1.259, 4.451, -0.629], [-7.553, 10.682, -0.629], [-8.812, 8.011, -0.629], [0.0, 3.561, -0.629], [1.259, 4.451, -0.629], [-6.294, 8.902, 0.629], [-7.553, 6.231, 0.629], [-3.777, 5.341, 0.629], [-2.518, 6.231, 0.629], [-6.294, 5.341, 0.629], [-5.036, 6.231, 0.629], [-1.259, 5.341, 0.629], [-2.518, 2.67, 0.629], [-8.812, 8.902, 0.629], [-7.553, 9.792, 0.629], [-1.259, 1.78, 0.629], [0.0, 2.67, 0.629], [-7.553, 7.121, 1.888], [-6.294, 8.011, 1.888], [-2.518, 7.121, 1.888], [-3.777, 4.451, 1.888], [-5.036, 7.121, 1.888], [-3.777, 8.011, 1.888], [-2.518, 3.561, 1.888], [-1.259, 4.451, 1.888], [-7.553, 10.682, 1.888], [-8.812, 8.011, 1.888], [0.0, 3.561, 1.888], [1.259, 4.451, 1.888], [-6.294, 8.902, 3.147], [-7.553, 6.231, 3.147], [-3.777, 5.341, 3.147], [-2.518, 6.231, 3.147], [-6.294, 5.341, 3.147], [-5.036, 6.231, 3.147], [-1.259, 5.341, 3.147], [-2.518, 2.67, 3.147], [-8.812, 8.902, 3.147], [-7.553, 9.792, 3.147], [-1.259, 1.78, 3.147], [0.0, 2.67, 3.147], [-1.261, 4.46, 4.394], [1.257, 4.45, 4.396], [-0.006, 3.573, 4.394], [-8.817, 8.011, 4.39], [-5.039, 3.561, 4.402], [-2.525, 3.574, 4.392], [-3.788, 8.01, 4.408], [-7.567, 7.117, 4.399], [-3.788, 4.462, 4.41], [-5.048, 7.117, 4.407], [-6.308, 8.006, 4.419], [-0.002, -0.003, 4.407], [-2.529, 2.678, 5.63], [-1.267, 5.352, 5.658], [-1.26, 1.79, 5.633], [-0.006, 2.67, 5.648], [-8.822, 8.895, 5.641], [-2.522, 6.245, 5.662], [-6.295, 5.34, 5.671], [-7.567, 6.217, 5.664], [-5.044, 6.238, 5.673], [-3.781, 5.362, 5.679], [-7.553, 9.778, 5.67], [-6.309, 8.883, 5.69], [-2.52, 3.57, 6.88], [1.257, 4.446, 6.872], [-8.828, 7.993, 6.888], [-1.26, 4.45, 6.908], [-0.006, 3.571, 6.909], [-5.036, 3.584, 6.918], [-3.783, 8.01, 6.93], [-7.578, 7.087, 6.925], [-5.042, 7.134, 6.938], [-7.566, 10.669, 6.931], [-3.767, 4.474, 6.943], [-6.33, 7.977, 6.974], [-2.502, 2.677, 8.09], [-1.26, 1.781, 8.095], [1.232, 1.767, 8.12], [-6.299, 5.322, 8.162], [-1.243, 5.39, 8.161], [0.004, 2.647, 8.154], [-5.044, 6.232, 8.171], [-2.487, 6.276, 8.173], [-7.606, 6.177, 8.191], [-7.589, 9.762, 8.237], [-3.726, 5.386, 8.266], [-6.343, 8.855, 8.277], [-2.41, 3.535, 9.282], [-1.296, 0.914, 9.303], [-8.91, 8.055, 9.339], [-1.227, 4.408, 9.347], [0.02, 3.619, 9.362], [-7.721, 7.079, 9.398], [-4.869, 3.591, 9.43], [-5.955, 4.656, 9.491], [-5.372, 6.892, 9.503], [-0.058, 0.078, 9.503], [-3.622, 4.376, 9.542], [-6.485, 7.876, 9.602], [-4.398, 7.57, 10.222], [-5.605, 5.754, 10.302], [1.181, 1.756, 10.374], [-2.364, 2.688, 10.396], [-1.329, 1.716, 10.442], [-7.909, 6.347, 10.492], [-2.462, 6.38, 10.531], [-0.16, 3.44, 10.816], [-1.157, 4.579, 10.792], [-7.557, 10.497, 10.88], [-3.601, 4.601, 10.937], [-6.539, 8.107, 11.01], [-8.341, 7.834, 11.864], [-3.944, 6.18, 11.932], [-3.615, 2.975, 12.006], [-5.082, 8.78, 12.047], [1.262, 3.674, 12.25], [-5.781, 5.454, 13.785], [-1.776, 2.612, 13.84], [0.258, 1.217, 14.028], [-1.537, 5.103, 14.129], [-7.822, 6.806, 14.17], [-7.57, 9.34, 14.258], [-3.553, 6.558, 14.43], [-3.81, 4.051, 14.454], [-5.613, 7.886, 14.714], [0.444, 3.701, 14.652], [1.217, 2.171, 16.636], [-9.178, 6.905, 17.651], [-0.848, 3.62, 17.079], [-1.068, 1.161, 16.94], [-2.885, 5.094, 16.748], [-3.11, 2.59, 16.54], [-4.85, 6.501, 16.912], [-5.121, 3.974, 17.697], [-6.885, 7.949, 17.209], [-7.115, 5.471, 16.83], [0.513, 1.203, 20.115], [-7.274, 9.358, 20.01], [-1.47, 2.655, 19.966], [0.797, 3.629, 19.281], [-3.433, 4.081, 19.729], [-1.249, 5.206, 19.062], [-5.449, 5.485, 20.003], [-3.139, 6.506, 20.388], [-7.493, 6.886, 19.82], [-5.153, 7.919, 19.35]]}, "structure_relaxed_in_r2scan": {"lattice_angstrom": [[2.518, 3.561, 0.0], [-10.071, 7.121, 0.0], [-3.711, 1.802, 34.205]], "species": ["Zn", "Zn", "Zn", "Zn", "Zn", "Zn", "Zn", "Zn", "Zn", "Zn", "Zn", "Zn", "Zn", "Zn", "Zn", "O", "O", "O", "O", "O", "O", "O", "O", "O", "O", "O", "O", "C", "C", "C", "C", "C", "C", "C", "C", "C", "C", "C", "C", "C", "C", "C", "C", "C", "C", "C", "C", "C", "C", "C", "C", "C", "C", "C", "C", "C", "C", "C", "C", "C", "C", "C", "C", "C", "C", "C", "C", "C", "C", "C", "C", "C", "C", "C", "C", "C", "C", "C", "C", "C", "C", "C", "C", "C", "C", "C", "C", "C", "C", "C", "C", "C", "C", "C", "C", "C", "C", "C", "C", "C", "C", "C", "C", "C", "C", "C", "C", "C", "C", "C", "C", "C", "C", "C", "C", "C", "C", "C", "C", "C", "C", "C", "C", "C", "C", "C", "C", "C", "C", "C", "C", "C", "C", "C", "C", "C", "C", "C", "C", "C", "C", "C", "C", "C", "C", "C", "C", "C", "C", "C", "C", "C", "C", "C", "C", "C", "C", "C", "C", "C", "C", "C", "C", "C", "C", "C", "C", "C", "C", "C", "C", "C", "C", "C", "C", "C", "C", "C", "C", "C", "C", "C", "C", "C", "C", "C", "C", "C", "C", "C", "C", "C", "C", "C", "C", "O", "O", "O", "O", "O", "O", "O", "O", "O", "O", "O", "O", "Zn", "Zn", "Zn", "Zn", "Zn", "Zn", "Zn", "Zn", "Zn", "Zn", "Zn", "Zn", "Zn", "Zn", "Zn", "Zn", "Zn", "Zn", "Zn", "Zn", "Zn", "Zn", "Zn", "Zn", "Zn", "Zn", "Zn", "Zn", "Zn", "Zn", "Zn", "Zn", "Zn", "Zn", "Zn"], "cartesian_positions_angstrom": [[-9.5, 7.953, -12.292], [-3.156, 6.286, -11.804], [-5.419, 5.197, -11.905], [-7.47, 6.532, -12.162], [-1.13, 4.813, -11.66], [-3.383, 3.742, -12.023], [-7.183, 9.036, -11.537], [0.93, 3.325, -11.57], [-1.38, 2.285, -11.386], [-5.177, 7.66, -11.238], [-2.564, 4.986, -9.614], [0.454, 1.425, -9.689], [-5.96, 5.24, -9.5], [0.038, 4.478, -9.38], [-6.998, 7.976, -9.313], [-4.098, 5.652, -8.656], [-7.347, 6.284, -8.481], [-0.032, 2.821, -8.424], [-4.633, 3.136, -8.375], [-3.308, 3.496, -8.139], [-8.586, 8.151, -8.071], [-1.462, 4.515, -8.0], [-5.98, 4.543, -7.776], [1.868, 3.919, -7.726], [-5.614, 7.548, -7.689], [-6.81, 9.41, -7.67], [-1.979, 1.956, -7.679], [-3.925, 5.804, -7.33], [-2.88, 2.725, -7.046], [0.03, 2.522, -7.044], [-7.372, 6.122, -7.014], [-8.793, 8.878, -6.938], [-2.599, 6.279, -6.994], [-7.777, 9.968, -6.935], [-5.918, 8.679, -6.931], [-1.487, 5.299, -6.898], [-0.987, 1.46, -6.943], [-6.154, 5.384, -6.789], [-5.112, 6.469, -6.812], [-0.034, 3.534, -5.753], [-7.515, 7.128, -5.732], [-2.588, 3.55, -5.732], [-1.318, 4.418, -5.695], [-8.778, 7.99, -5.68], [-3.82, 4.466, -5.698], [-5.046, 3.596, -5.689], [-7.529, 10.656, -5.611], [1.253, 4.404, -5.623], [-6.267, 8.036, -5.604], [-6.252, 4.499, -5.564], [-4.998, 7.18, -5.544], [-2.547, 2.655, -4.442], [-0.013, 2.654, -4.446], [-1.278, 5.317, -4.42], [-3.777, 5.34, -4.426], [-2.521, 6.22, -4.426], [-8.804, 8.891, -4.419], [-1.279, 1.775, -4.417], [-7.539, 6.239, -4.419], [-7.545, 9.781, -4.387], [-6.29, 8.92, -4.388], [-5.017, 6.239, -4.364], [-6.274, 5.363, -4.359], [-7.553, 7.121, -3.147], [-6.294, 8.011, -3.147], [-2.518, 7.121, -3.147], [-3.777, 4.451, -3.147], [-5.036, 7.121, -3.147], [-3.777, 8.011, -3.147], [-2.518, 3.561, -3.147], [-1.259, 4.451, -3.147], [-7.553, 10.682, -3.147], [-8.812, 8.011, -3.147], [0.0, 3.561, -3.147], [-1.259, 0.89, -3.147], [-6.294, 8.902, -1.888], [-7.553, 6.231, -1.888], [-3.777, 5.341, -1.888], [-2.518, 6.231, -1.888], [-6.294, 5.341, -1.888], [-5.036, 6.231, -1.888], [-1.259, 5.341, -1.888], [-2.518, 2.67, -1.888], [-8.812, 8.902, -1.888], [-7.553, 9.792, -1.888], [-1.259, 1.78, -1.888], [0.0, 2.67, -1.888], [-7.553, 7.121, -0.629], [-6.294, 8.011, -0.629], [-2.518, 7.121, -0.629], [-3.777, 4.451, -0.629], [-5.036, 7.121, -0.629], [-3.777, 8.011, -0.629], [-2.518, 3.561, -0.629], [-1.259, 4.451, -0.629], [-7.553, 10.682, -0.629], [-8.812, 8.011, -0.629], [0.0, 3.561, -0.629], [1.259, 4.451, -0.629], [-6.294, 8.902, 0.629], [-7.553, 6.231, 0.629], [-3.777, 5.341, 0.629], [-2.518, 6.231, 0.629], [-6.294, 5.341, 0.629], [-5.036, 6.231, 0.629], [-1.259, 5.341, 0.629], [-2.518, 2.67, 0.629], [-8.812, 8.902, 0.629], [-7.553, 9.792, 0.629], [-1.259, 1.78, 0.629], [0.0, 2.67, 0.629], [-7.553, 7.121, 1.888], [-6.294, 8.011, 1.888], [-2.518, 7.121, 1.888], [-3.777, 4.451, 1.888], [-5.036, 7.121, 1.888], [-3.777, 8.011, 1.888], [-2.518, 3.561, 1.888], [-1.259, 4.451, 1.888], [-7.553, 10.682, 1.888], [-8.812, 8.011, 1.888], [0.0, 3.561, 1.888], [1.259, 4.451, 1.888], [-6.294, 8.902, 3.147], [-7.553, 6.231, 3.147], [-3.777, 5.341, 3.147], [-2.518, 6.231, 3.147], [-6.294, 5.341, 3.147], [-5.036, 6.231, 3.147], [-1.259, 5.341, 3.147], [-2.518, 2.67, 3.147], [-8.812, 8.902, 3.147], [-7.553, 9.792, 3.147], [-1.259, 1.78, 3.147], [0.0, 2.67, 3.147], [-1.258, 4.452, 4.403], [1.261, 4.447, 4.395], [0.001, 3.561, 4.401], [-8.812, 8.006, 4.4], [-5.036, 3.566, 4.409], [-2.517, 3.564, 4.398], [-3.777, 8.014, 4.41], [-7.556, 7.113, 4.409], [-3.776, 4.455, 4.413], [-5.036, 7.122, 4.414], [-6.298, 8.004, 4.417], [0.002, -0.006, 4.409], [-2.514, 2.679, 5.643], [-1.255, 5.352, 5.659], [-1.255, 1.776, 5.641], [0.002, 2.666, 5.652], [-8.812, 8.89, 5.651], [-2.511, 6.244, 5.667], [-6.296, 5.34, 5.672], [-7.562, 6.217, 5.67], [-5.038, 6.236, 5.677], [-3.774, 5.357, 5.684], [-7.555, 9.778, 5.676], [-6.305, 8.886, 5.69], [-2.512, 3.577, 6.888], [1.266, 4.441, 6.885], [-8.818, 7.998, 6.898], [-1.253, 4.461, 6.914], [0.001, 3.567, 6.908], [-5.022, 3.577, 6.929], [-3.775, 8.007, 6.932], [-7.575, 7.087, 6.928], [-5.037, 7.126, 6.946], [-7.552, 10.667, 6.938], [-3.761, 4.472, 6.953], [-6.321, 7.985, 6.977], [-2.496, 2.672, 8.096], [-1.255, 1.786, 8.094], [1.239, 1.776, 8.12], [-6.294, 5.329, 8.174], [-1.246, 5.381, 8.182], [0.005, 2.65, 8.158], [-5.027, 6.242, 8.186], [-2.483, 6.271, 8.183], [-7.603, 6.184, 8.192], [-7.583, 9.767, 8.245], [-3.722, 5.381, 8.272], [-6.342, 8.862, 8.284], [-2.408, 3.526, 9.309], [-1.297, 0.915, 9.305], [-8.897, 8.049, 9.33], [-1.225, 4.411, 9.377], [0.019, 3.61, 9.367], [-7.708, 7.082, 9.398], [-4.874, 3.581, 9.434], [-5.954, 4.652, 9.502], [-5.349, 6.891, 9.525], [-0.055, 0.082, 9.499], [-3.63, 4.368, 9.554], [-6.47, 7.867, 9.606], [-4.384, 7.57, 10.244], [-5.576, 5.748, 10.313], [1.185, 1.762, 10.371], [-2.37, 2.674, 10.41], [-1.315, 1.71, 10.442], [-7.884, 6.335, 10.479], [-2.446, 6.342, 10.509], [-0.13, 3.436, 10.841], [-1.141, 4.563, 10.845], [-7.54, 10.492, 10.872], [-3.625, 4.581, 10.958], [-6.53, 8.106, 11.003], [-8.334, 7.83, 11.852], [-3.89, 6.177, 11.959], [-3.64, 2.942, 12.027], [-5.081, 8.801, 12.032], [1.292, 3.639, 12.242], [-5.792, 5.339, 13.807], [-1.776, 2.507, 13.829], [0.258, 1.101, 14.05], [-1.535, 5.014, 14.199], [-7.807, 6.736, 14.132], [-7.574, 9.246, 14.232], [-3.568, 6.454, 14.444], [-3.799, 3.955, 14.437], [-5.595, 7.822, 14.634], [0.424, 3.582, 14.562], [1.222, 2.213, 16.596], [-9.195, 6.964, 17.592], [-0.849, 3.655, 17.106], [-1.066, 1.204, 16.699], [-2.904, 5.136, 16.766], [-3.143, 2.646, 16.637], [-4.853, 6.563, 16.876], [-5.182, 4.072, 17.728], [-6.889, 8.006, 17.25], [-7.144, 5.56, 16.689], [0.541, 1.258, 20.036], [-7.233, 9.392, 19.94], [-1.43, 2.729, 19.877], [0.866, 3.685, 19.158], [-3.434, 4.14, 19.682], [-1.224, 5.237, 19.102], [-5.436, 5.554, 20.105], [-3.115, 6.561, 20.354], [-7.468, 6.923, 19.814], [-5.081, 7.951, 19.238]]}}, {"contact_face": "(10-10)", "contact_strains_percent": [5.2, 1.6], "area_angstrom2": 53.8, "formula": "C180O24Zn46", "electron_barrier_eV": 3.82, "hole_barrier_eV": 1.47, "interface_energy_J_per_m2": 0.7, "rough_electron_barriers_at_the_semiconductors_upper_and_lower_faces_from_the_field_in_its_middle_eV": [3.7, 3.95], "k_mesh": [6, 4, 1], "largest_force_eV_per_angstrom": 0.458, "relaxation_settled": false, "thickest_mixed_layer_angstrom": 0.0, "contact_atoms": 46, "contact_atoms_over_3.6_angstrom_from_the_semiconductors": 34, "structure_from_the_learned_potential": {"lattice_angstrom": [[5.035, 0.0, 0.0], [0.0, 10.682, 0.0], [1.094, 0.709, 33.961]], "species": ["Zn", "Zn", "Zn", "Zn", "Zn", "Zn", "Zn", "Zn", "Zn", "Zn", "Zn", "Zn", "Zn", "Zn", "O", "O", "O", "O", "O", "O", "O", "O", "O", "O", "O", "O", "C", "C", "C", "C", "C", "C", "C", "C", "C", "C", "C", "C", "C", "C", "C", "C", "C", "C", "C", "C", "C", "C", "C", "C", "C", "C", "C", "C", "C", "C", "C", "C", "C", "C", "C", "C", "C", "C", "C", "C", "C", "C", "C", "C", "C", "C", "C", "C", "C", "C", "C", "C", "C", "C", "C", "C", "C", "C", "C", "C", "C", "C", "C", "C", "C", "C", "C", "C", "C", "C", "C", "C", "C", "C", "C", "C", "C", "C", "C", "C", "C", "C", "C", "C", "C", "C", "C", "C", "C", "C", "C", "C", "C", "C", "C", "C", "C", "C", "C", "C", "C", "C", "C", "C", "C", "C", "C", "C", "C", "C", "C", "C", "C", "C", "C", "C", "C", "C", "C", "C", "C", "C", "C", "C", "C", "C", "C", "C", "C", "C", "C", "C", "C", "C", "C", "C", "C", "C", "C", "C", "C", "C", "C", "C", "C", "C", "C", "C", "C", "C", "C", "C", "C", "C", "C", "C", "C", "C", "C", "C", "C", "C", "C", "C", "C", "C", "C", "C", "C", "C", "C", "C", "C", "C", "C", "C", "C", "C", "C", "C", "O", "O", "O", "O", "O", "O", "O", "O", "O", "O", "O", "O", "Zn", "Zn", "Zn", "Zn", "Zn", "Zn", "Zn", "Zn", "Zn", "Zn", "Zn", "Zn", "Zn", "Zn", "Zn", "Zn", "Zn", "Zn", "Zn", "Zn", "Zn", "Zn", "Zn", "Zn", "Zn", "Zn", "Zn", "Zn", "Zn", "Zn", "Zn", "Zn"], "cartesian_positions_angstrom": [[1.282, 8.276, -14.344], [1.162, 3.678, -14.102], [3.818, 8.184, -14.466], [3.687, 3.65, -14.122], [2.59, -0.189, -14.154], [2.496, 5.935, -13.908], [0.061, 0.063, -14.037], [-0.021, 5.951, -14.005], [2.407, 2.551, -12.268], [4.93, 2.471, -12.302], [1.382, 7.057, -11.935], [3.908, 7.06, -11.95], [1.24, 10.356, -11.867], [3.757, 10.358, -11.87], [3.65, 1.679, -11.006], [1.144, 1.684, -10.997], [1.282, 8.663, -10.883], [3.778, 8.654, -10.896], [4.048, 4.736, -10.576], [2.656, 6.698, -10.557], [4.833, 3.57, -10.549], [1.498, 4.738, -10.565], [2.323, 3.597, -10.525], [0.131, 6.717, -10.544], [2.484, 10.649, -10.408], [5.004, 10.658, -10.407], [3.658, 1.914, -9.576], [1.144, 1.917, -9.575], [1.258, 8.945, -9.507], [3.775, 8.937, -9.518], [2.507, 9.812, -9.382], [4.907, 2.749, -9.387], [5.018, 9.815, -9.386], [2.389, 2.755, -9.381], [2.635, 6.16, -9.35], [0.112, 6.168, -9.345], [3.9, 5.311, -9.292], [1.376, 5.32, -9.288], [1.212, 0.899, -8.249], [3.73, 0.902, -8.249], [1.301, 7.99, -8.24], [3.813, 7.993, -8.243], [2.491, 0.021, -8.174], [5.006, 0.023, -8.178], [2.579, 7.119, -8.176], [0.056, 7.127, -8.174], [3.788, 4.424, -8.107], [5.019, 3.557, -8.118], [1.268, 4.431, -8.107], [2.497, 3.56, -8.11], [3.789, 8.911, -6.959], [1.269, 8.913, -6.959], [3.762, 1.776, -6.942], [1.245, 1.772, -6.942], [2.516, 9.804, -6.928], [5.032, 9.805, -6.936], [2.54, 6.24, -6.901], [2.511, 2.654, -6.902], [5.028, 2.653, -6.904], [0.02, 6.237, -6.908], [1.273, 5.349, -6.882], [3.788, 5.344, -6.883], [3.786, 8.017, -5.681], [1.253, 0.878, -5.674], [1.269, 8.023, -5.68], [3.776, 0.878, -5.68], [2.516, 10.68, -5.668], [5.035, 10.672, -5.671], [2.527, 7.133, -5.661], [0.013, 7.129, -5.667], [5.035, 3.554, -5.647], [1.264, 4.448, -5.645], [2.521, 3.555, -5.647], [3.782, 4.45, -5.641], [1.261, 8.908, -4.411], [3.783, 8.904, -4.413], [3.776, 1.773, -4.411], [1.261, 1.777, -4.41], [2.522, 9.793, -4.411], [0.001, 9.797, -4.409], [1.263, 5.345, -4.398], [0.004, 6.238, -4.401], [2.522, 6.239, -4.402], [2.521, 2.665, -4.401], [-0.0, 2.662, -4.402], [3.779, 5.348, -4.397], [0.0, 7.121, -3.147], [3.777, 4.451, -3.147], [0.0, 0.0, -3.147], [3.777, 8.011, -3.147], [0.0, 3.561, -3.147], [3.777, 0.89, -3.147], [2.518, 7.121, -3.147], [1.259, 4.451, -3.147], [2.518, 0.0, -3.147], [1.259, 8.011, -3.147], [2.518, 3.561, -3.147], [1.259, 0.89, -3.147], [1.259, 8.902, -1.888], [0.0, 6.231, -1.888], [1.259, 1.78, -1.888], [0.0, 9.792, -1.888], [1.259, 5.341, -1.888], [0.0, 2.67, -1.888], [3.777, 8.902, -1.888], [2.518, 6.231, -1.888], [3.777, 1.78, -1.888], [2.518, 9.792, -1.888], [3.777, 5.341, -1.888], [2.518, 2.67, -1.888], [2.518, 0.0, -0.629], [1.259, 8.011, -0.629], [2.518, 3.561, -0.629], [1.259, 0.89, -0.629], [2.518, 7.121, -0.629], [1.259, 4.451, -0.629], [0.0, 0.0, -0.629], [3.777, 8.011, -0.629], [0.0, 3.561, -0.629], [3.777, 0.89, -0.629], [0.0, 7.121, -0.629], [3.777, 4.451, -0.629], [3.777, 1.78, 0.629], [2.518, 9.792, 0.629], [3.777, 5.341, 0.629], [2.518, 2.67, 0.629], [3.777, 8.902, 0.629], [2.518, 6.231, 0.629], [1.259, 1.78, 0.629], [0.0, 9.792, 0.629], [1.259, 5.341, 0.629], [0.0, 2.67, 0.629], [1.259, 8.902, 0.629], [0.0, 6.231, 0.629], [0.0, 3.561, 1.888], [3.777, 0.89, 1.888], [0.0, 7.121, 1.888], [3.777, 4.451, 1.888], [0.0, 0.0, 1.888], [3.777, 8.011, 1.888], [2.518, 3.561, 1.888], [1.259, 0.89, 1.888], [2.518, 7.121, 1.888], [1.259, 4.451, 1.888], [2.518, 0.0, 1.888], [1.259, 8.011, 1.888], [1.259, 5.341, 3.147], [0.0, 2.67, 3.147], [1.259, 8.902, 3.147], [0.0, 6.231, 3.147], [1.259, 1.78, 3.147], [0.0, 9.792, 3.147], [3.777, 5.341, 3.147], [2.518, 2.67, 3.147], [3.777, 8.902, 3.147], [2.518, 6.231, 3.147], [3.777, 1.78, 3.147], [2.518, 9.792, 3.147], [1.259, 4.454, 4.387], [2.514, 3.557, 4.389], [3.776, 4.454, 4.392], [-0.005, 3.56, 4.392], [0.003, 7.13, 4.412], [-0.006, 10.671, 4.418], [2.508, 10.672, 4.408], [1.248, 0.879, 4.415], [3.768, 0.877, 4.418], [2.523, 7.134, 4.415], [3.781, 8.02, 4.418], [1.258, 8.018, 4.415], [1.26, 5.358, 5.631], [2.501, 2.659, 5.635], [3.778, 5.356, 5.637], [5.021, 2.66, 5.644], [0.008, 6.242, 5.668], [3.754, 1.779, 5.676], [2.501, 9.799, 5.672], [2.529, 6.239, 5.671], [1.233, 1.778, 5.676], [5.024, 9.796, 5.688], [1.262, 8.898, 5.69], [3.776, 8.908, 5.683], [2.496, 3.574, 6.842], [1.266, 4.449, 6.848], [3.793, 4.436, 6.848], [5.018, 3.57, 6.865], [2.474, 0.023, 6.908], [0.04, 7.122, 6.964], [4.995, 0.021, 6.951], [3.713, 0.894, 6.975], [3.798, 7.996, 6.951], [1.287, 7.981, 6.964], [2.568, 7.116, 6.972], [1.202, 0.891, 6.973], [1.372, 5.31, 8.061], [2.387, 2.734, 8.065], [3.905, 5.282, 8.064], [2.496, 9.811, 8.103], [0.111, 6.151, 8.188], [4.91, 2.721, 8.096], [-0.013, 9.796, 8.162], [3.77, 8.923, 8.161], [1.255, 8.911, 8.17], [2.642, 6.123, 8.213], [3.647, 1.883, 8.245], [1.137, 1.891, 8.247], [2.324, 3.549, 9.219], [2.445, 10.522, 9.207], [1.417, 4.605, 9.269], [-0.04, 10.41, 9.34], [4.071, 4.576, 9.287], [0.106, 6.539, 9.501], [4.808, 3.395, 9.338], [3.729, 8.374, 9.384], [1.324, 8.407, 9.442], [2.698, 6.446, 9.54], [3.594, 1.59, 9.6], [1.141, 1.656, 9.615], [2.516, 9.399, 10.692], [4.986, 8.998, 10.727], [1.422, 6.735, 10.893], [3.951, 5.775, 10.882], [2.397, 2.373, 10.89], [4.904, 0.991, 10.84], [3.543, 3.81, 12.623], [1.144, 10.481, 12.868], [1.01, 3.853, 12.378], [3.635, 10.47, 12.652], [3.483, 7.973, 12.598], [2.242, 5.892, 13.233], [-0.266, 5.868, 13.232], [-0.184, 1.88, 13.444], [2.323, 1.858, 13.593], [0.951, 8.072, 13.07], [3.442, 5.254, 15.402], [2.826, 8.033, 15.142], [3.298, 0.116, 15.255], [3.763, 2.646, 15.688], [0.823, 6.328, 15.447], [0.264, 9.168, 15.252], [0.911, 1.178, 15.706], [1.288, 3.726, 15.27], [4.134, 6.75, 17.404], [3.618, 9.343, 17.294], [2.507, 1.654, 17.796], [3.468, 4.158, 17.652], [1.574, 7.63, 17.466], [1.069, -0.49, 17.55], [-0.052, 2.131, 18.1], [1.006, 4.864, 17.649]]}, "structure_relaxed_in_r2scan": {"lattice_angstrom": [[5.035, 0.0, 0.0], [0.0, 10.682, 0.0], [1.186, 0.732, 33.959]], "species": ["Zn", "Zn", "Zn", "Zn", "Zn", "Zn", "Zn", "Zn", "Zn", "Zn", "Zn", "Zn", "Zn", "Zn", "O", "O", "O", "O", "O", "O", "O", "O", "O", "O", "O", "O", "C", "C", "C", "C", "C", "C", "C", "C", "C", "C", "C", "C", "C", "C", "C", "C", "C", "C", "C", "C", "C", "C", "C", "C", "C", "C", "C", "C", "C", "C", "C", "C", "C", "C", "C", "C", "C", "C", "C", "C", "C", "C", "C", "C", "C", "C", "C", "C", "C", "C", "C", "C", "C", "C", "C", "C", "C", "C", "C", "C", "C", "C", "C", "C", "C", "C", "C", "C", "C", "C", "C", "C", "C", "C", "C", "C", "C", "C", "C", "C", "C", "C", "C", "C", "C", "C", "C", "C", "C", "C", "C", "C", "C", "C", "C", "C", "C", "C", "C", "C", "C", "C", "C", "C", "C", "C", "C", "C", "C", "C", "C", "C", "C", "C", "C", "C", "C", "C", "C", "C", "C", "C", "C", "C", "C", "C", "C", "C", "C", "C", "C", "C", "C", "C", "C", "C", "C", "C", "C", "C", "C", "C", "C", "C", "C", "C", "C", "C", "C", "C", "C", "C", "C", "C", "C", "C", "C", "C", "C", "C", "C", "C", "C", "C", "C", "C", "C", "C", "C", "C", "C", "C", "C", "C", "C", "C", "C", "C", "C", "C", "O", "O", "O", "O", "O", "O", "O", "O", "O", "O", "O", "O", "Zn", "Zn", "Zn", "Zn", "Zn", "Zn", "Zn", "Zn", "Zn", "Zn", "Zn", "Zn", "Zn", "Zn", "Zn", "Zn", "Zn", "Zn", "Zn", "Zn", "Zn", "Zn", "Zn", "Zn", "Zn", "Zn", "Zn", "Zn", "Zn", "Zn", "Zn", "Zn"], "cartesian_positions_angstrom": [[1.25, 8.244, -14.612], [1.22, 3.58, -14.257], [3.766, 8.233, -14.631], [3.734, 3.588, -14.256], [2.5, -0.224, -14.096], [2.52, 5.981, -13.913], [-0.025, -0.155, -14.074], [0.004, 5.97, -13.909], [2.457, 2.615, -12.271], [4.959, 2.394, -12.397], [1.276, 6.925, -11.934], [3.863, 6.99, -11.953], [1.239, 10.365, -11.899], [3.737, 10.383, -11.884], [3.654, 1.609, -11.035], [1.188, 1.716, -11.03], [1.304, 8.641, -10.866], [3.749, 8.653, -10.866], [4.204, 4.822, -10.623], [2.583, 6.642, -10.607], [4.63, 3.495, -10.644], [1.39, 4.618, -10.491], [2.442, 3.671, -10.476], [0.064, 6.868, -10.433], [2.464, 10.66, -10.381], [5.026, 10.646, -10.408], [3.673, 1.884, -9.565], [1.16, 1.95, -9.61], [1.263, 8.897, -9.531], [3.776, 8.907, -9.53], [2.499, 9.834, -9.381], [4.908, 2.748, -9.428], [5.028, 9.829, -9.396], [2.416, 2.755, -9.394], [2.606, 6.135, -9.377], [0.09, 6.176, -9.305], [3.895, 5.32, -9.309], [1.352, 5.303, -9.279], [1.214, 0.907, -8.251], [3.736, 0.897, -8.25], [1.286, 7.98, -8.248], [3.804, 7.98, -8.249], [2.488, 0.024, -8.172], [5.01, 0.019, -8.179], [2.56, 7.109, -8.194], [0.046, 7.112, -8.148], [3.79, 4.419, -8.126], [5.017, 3.554, -8.142], [1.262, 4.423, -8.095], [2.5, 3.556, -8.113], [3.782, 8.907, -6.968], [1.27, 8.908, -6.968], [3.758, 1.777, -6.947], [1.242, 1.781, -6.951], [2.514, 9.802, -6.932], [5.034, 9.797, -6.937], [2.529, 6.234, -6.911], [2.508, 2.659, -6.903], [5.022, 2.654, -6.917], [0.014, 6.232, -6.891], [1.266, 5.338, -6.877], [3.782, 5.344, -6.894], [3.779, 8.014, -5.682], [1.253, 0.882, -5.681], [1.261, 8.018, -5.683], [3.775, 0.879, -5.68], [2.515, 10.677, -5.669], [5.034, 10.672, -5.67], [2.52, 7.128, -5.669], [0.004, 7.125, -5.659], [5.03, 3.554, -5.654], [1.259, 4.446, -5.638], [2.516, 3.556, -5.648], [3.777, 4.449, -5.648], [1.259, 8.904, -4.414], [3.778, 8.903, -4.416], [3.775, 1.776, -4.412], [1.259, 1.777, -4.412], [2.518, 9.792, -4.409], [-0.0, 9.792, -4.407], [1.259, 5.345, -4.395], [0.0, 6.237, -4.399], [2.519, 6.237, -4.405], [2.518, 2.666, -4.403], [-0.001, 2.664, -4.404], [3.776, 5.344, -4.398], [0.0, 7.121, -3.147], [3.777, 4.451, -3.147], [0.0, 0.0, -3.147], [3.777, 8.011, -3.147], [0.0, 3.561, -3.147], [3.777, 0.89, -3.147], [2.518, 7.121, -3.147], [1.259, 4.451, -3.147], [2.518, 0.0, -3.147], [1.259, 8.011, -3.147], [2.518, 3.561, -3.147], [1.259, 0.89, -3.147], [1.259, 8.902, -1.888], [0.0, 6.231, -1.888], [1.259, 1.78, -1.888], [0.0, 9.792, -1.888], [1.259, 5.341, -1.888], [0.0, 2.67, -1.888], [3.777, 8.902, -1.888], [2.518, 6.231, -1.888], [3.777, 1.78, -1.888], [2.518, 9.792, -1.888], [3.777, 5.341, -1.888], [2.518, 2.67, -1.888], [2.518, 0.0, -0.629], [1.259, 8.011, -0.629], [2.518, 3.561, -0.629], [1.259, 0.89, -0.629], [2.518, 7.121, -0.629], [1.259, 4.451, -0.629], [0.0, 0.0, -0.629], [3.777, 8.011, -0.629], [0.0, 3.561, -0.629], [3.777, 0.89, -0.629], [0.0, 7.121, -0.629], [3.777, 4.451, -0.629], [3.777, 1.78, 0.629], [2.518, 9.792, 0.629], [3.777, 5.341, 0.629], [2.518, 2.67, 0.629], [3.777, 8.902, 0.629], [2.518, 6.231, 0.629], [1.259, 1.78, 0.629], [0.0, 9.792, 0.629], [1.259, 5.341, 0.629], [0.0, 2.67, 0.629], [1.259, 8.902, 0.629], [0.0, 6.231, 0.629], [0.0, 3.561, 1.888], [3.777, 0.89, 1.888], [0.0, 7.121, 1.888], [3.777, 4.451, 1.888], [0.0, 0.0, 1.888], [3.777, 8.011, 1.888], [2.518, 3.561, 1.888], [1.259, 0.89, 1.888], [2.518, 7.121, 1.888], [1.259, 4.451, 1.888], [2.518, 0.0, 1.888], [1.259, 8.011, 1.888], [1.259, 5.341, 3.147], [0.0, 2.67, 3.147], [1.259, 8.902, 3.147], [0.0, 6.231, 3.147], [1.259, 1.78, 3.147], [0.0, 9.792, 3.147], [3.777, 5.341, 3.147], [2.518, 2.67, 3.147], [3.777, 8.902, 3.147], [2.518, 6.231, 3.147], [3.777, 1.78, 3.147], [2.518, 9.792, 3.147], [1.263, 4.456, 4.391], [2.518, 3.56, 4.388], [3.783, 4.453, 4.403], [0.004, 3.56, 4.4], [0.01, 7.125, 4.415], [-0.002, 10.678, 4.419], [2.517, 10.679, 4.407], [1.254, 0.883, 4.418], [3.776, 0.883, 4.406], [2.528, 7.124, 4.415], [3.785, 8.012, 4.406], [1.268, 8.013, 4.399], [1.27, 5.349, 5.638], [2.515, 2.667, 5.633], [3.788, 5.346, 5.661], [5.03, 2.666, 5.657], [0.014, 6.226, 5.68], [3.771, 1.778, 5.66], [2.516, 9.798, 5.672], [2.537, 6.224, 5.684], [1.245, 1.786, 5.683], [5.035, 9.792, 5.687], [1.271, 8.893, 5.656], [3.786, 8.892, 5.667], [2.519, 3.574, 6.844], [1.283, 4.455, 6.853], [3.803, 4.452, 6.898], [5.03, 3.582, 6.888], [2.499, 0.036, 6.928], [0.046, 7.119, 6.971], [5.022, 0.029, 6.969], [3.743, 0.9, 6.945], [3.796, 7.983, 6.916], [1.299, 7.979, 6.895], [2.562, 7.1, 6.973], [1.23, 0.905, 6.984], [1.35, 5.284, 8.111], [2.438, 2.718, 8.055], [3.904, 5.289, 8.159], [2.532, 9.822, 8.118], [0.097, 6.172, 8.264], [4.922, 2.71, 8.117], [0.024, 9.77, 8.169], [3.782, 8.886, 8.098], [1.294, 8.861, 8.072], [2.613, 6.082, 8.329], [3.694, 1.835, 8.167], [1.175, 1.905, 8.262], [2.469, 3.573, 9.16], [2.439, 10.338, 9.303], [1.317, 4.376, 9.19], [0.059, 10.145, 9.436], [4.251, 4.611, 9.386], [0.111, 6.52, 9.686], [4.595, 3.266, 9.405], [3.735, 8.199, 9.207], [1.401, 8.16, 9.155], [2.584, 6.344, 9.714], [3.651, 1.367, 9.456], [1.19, 1.6, 9.612], [2.553, 8.972, 10.638], [5.098, 8.424, 10.572], [1.315, 5.581, 10.982], [3.855, 5.798, 11.085], [2.542, 2.27, 10.83], [4.952, 0.823, 10.773], [3.704, 3.648, 12.612], [1.174, 10.319, 12.627], [1.184, 3.636, 12.614], [3.64, 10.345, 12.582], [3.771, 7.878, 12.756], [2.478, 5.784, 13.381], [-0.03, 5.715, 13.449], [-0.087, 1.614, 13.439], [2.429, 1.63, 13.548], [1.248, 7.841, 12.769], [3.699, 6.094, 15.606], [2.467, 9.132, 14.78], [3.687, 0.852, 15.658], [4.896, 3.577, 15.202], [1.181, 6.752, 15.478], [-0.067, 9.237, 14.755], [1.164, 0.835, 15.674], [2.354, 3.792, 15.117], [4.955, 6.459, 17.762], [3.695, 8.903, 17.048], [2.428, 1.504, 17.861], [3.65, 3.932, 17.427], [2.412, 6.476, 17.78], [1.182, -1.711, 17.074], [-0.095, 1.522, 17.859], [1.156, 3.883, 17.424]]}}], "notes_on_the_results": {"notes": ["the relaxation of cell 2 stopped before it had settled, so those values aren't a fully relaxed interface's", "in cell 2 the thin contact has sheared, changed its structure or lost its order, as most atoms in its middle have left its crystal's sites, and the interface energy includes what that gained", "the learned potential has this contact's own cell up to 12% from r²SCAN's, so its choice of cells, and the strain energy that the interface energy rests on, are less sure"]}, "run_times": ["structure search with the learned potential PET-MAD, 2 runs (242 to 250 atoms): 1,150 to 2,692 s each on 16 vCPUs (AMD EPYC, Intel Xeon).", "r²SCAN relaxation in our DFT code, 2 runs (242 to 250 atoms): 1,439 to 1,708 s each on 16 vCPUs (Intel Xeon).", "r²SCAN single point in our DFT code, 2 runs (242 to 250 atoms): 572 to 1,909 s each on 16 vCPUs (AMD EPYC, Intel Xeon)."]}